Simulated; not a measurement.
{"formula": "LaNd3O6", "space_group": "R-3", "property": "effective masses", "method": {"name": "r²SCAN without spin–orbit coupling or phonons, as the bare bands' conductivity masses, averaged over each edge's carriers at 300 K", "program": "Our DFT code and BoltzTraP2 26.3.1"}, "notes": ["A carrier's mass is the harmonic mean over directions.", "The distance to the next band is the least at one k-point, among the states within 0.1 eV of the edge.", "Real 4f levels, which are left out, can lie within the gap, and then take the place of a band edge.", "The remaining notes are on the crystal's structure and ground state.", "Nd is calculated as trivalent, with its 4f electrons held in the core, so their moment and levels are left out. Its PAW file is pslibrary's, regenerated with an added f projector that was set by agreement with VASP.", "The gap in r²SCAN is usually too narrow, but the 4f levels that are left out, above all Pr's and Tb's, can really lie inside a wide gap, and make the real one narrower still."], "caution": "Some of these results are doubtful; see the notes after them.", "structure": {"cell": {"a": 10.102, "c": 11.939}, "sites": [["La", "3a", 0, 0, 0], ["La", "3b", 0, 0, 0.5], ["Nd", "18f", 0.0365, 0.2646, 0.212], ["O", "18f", 0.0257, 0.223, 0.4045], ["O", "18f", 0.0282, 0.1869, 0.8653]], "relaxed_in": "r²SCAN", "starting_structure": "a calculated one from the Alexandria database"}, "values": {"electron_mass_mₑ": 0.5, "electron_masses_by_direction_mₑ": {"in the ab plane": 0.53, "along c": 0.45}, "electron_density_of_states_mass_mₑ": 0.49, "effective_density_of_conduction_states_at_300_K_per_cm3": 8.7e+18, "conduction_bottom_at": "Γ", "distance_to_the_next_conduction_band_eV": 0.42, "hole_mass_mₑ": 5.9, "hole_masses_by_direction_mₑ": {"in the ab plane": 5.5, "along c": 7.0}, "hole_density_of_states_mass_mₑ": 9.0, "effective_density_of_valence_states_at_300_K_per_cm3": 6.8e+20, "valence_top_at": "Γ", "distance_to_the_next_valence_band_eV": 0.03}, "ground_state": {"method": "r²SCAN", "program": "our DFT code", "energy_above_hull_meV_per_atom": 35, "magnetic_order_without_4f_moments": "none"}, "notes_on_the_results": {"on_the_method": {"known_error": "We have no test on bands as narrow as its holes', whose masses depend strongly on the functional, and whose real carriers often hop as small polarons."}}, "run_times": {"this_property": ["Our DFT code, r²SCAN single point with band energies, 5 runs (20 atoms, 32 k-points): from 7 s (bands at 32 k-points) to 16 s (bands at 320 k-points) on 16 vCPUs (AMD EPYC), summing to 61 s.", "BoltzTraP2, band interpolation and Boltzmann transport (20 atoms, 9 bands, 290 irreducible k-points): 5 s on 4 vCPUs (AMD EPYC).", "Together these used 17 vCPU-minutes."]}}